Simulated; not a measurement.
{"material": "amorphous In₄₀Sn₂₃Zn₂₃W₁₄ oxide", "nominal_atomic_percent": {"In": 14.76, "O": 63.1, "Sn": 8.49, "W": 5.17, "Zn": 8.49}, "how_its_cells_were_made": "The learned potential PET-MAD-S 1.6 cooled 6 melts of about 99 atoms (starting temperature 3200 to 3800 K) at 70 to 220 K/ps, with its pressure corrected to DFT's, to 45% of their starting temperature, and then to 300 K in a few ps. VASP, in r²SCAN+rVV10 without spin, then relaxed each glass's atoms and volume at 0 K. Springs kept the hot anions from pairing. So fast a quench leaves more disorder than a real glass has, and the composition may really crystallise or unmix.", "cell": "Number 5 of 6. One cell's values scatter about the glass's.", "atoms_in_the_cell": {"In": 14, "O": 63, "Sn": 8, "W": 6, "Zn": 8}, "structure": {"method": "A learned potential's quench, last relaxed in r²SCAN+rVV10 by our DFT code.", "cubic_cell_side_angstrom": 11.101, "positions_angstrom": {"In": [[8.27, 3.91, 2.77], [5.1, 8.39, 5.14], [2.12, 7.65, 7.09], [5.54, 7.84, 8.4], [5.74, 3.94, 0.14], [2.36, 6.13, 3.29], [10.72, 6.81, 9.09], [10.83, 5.67, 1.15], [5.38, 6.21, 2.67], [6.92, 9.29, 2.63], [4.44, 3.1, 2.94], [9.16, 0.31, 4.26], [0.02, 10.81, 6.64], [3.43, 1.21, 7.26]], "O": [[9.75, 7.32, 10.97], [5.89, 6.08, 0.66], [9.11, 10.37, 6.24], [6.7, 2.28, 5.12], [7.51, 1.06, 7.84], [1.01, 2.11, 3.14], [0.98, 4.89, 2.5], [9.25, 9.91, 2.52], [1.65, 1.08, 6.18], [8.28, 3.87, 7.31], [5.33, 9.12, 1.18], [1.52, 8.09, 9.18], [6.49, 7.57, 3.83], [3.28, 3.29, 6.9], [10.4, 3.52, 0.67], [2.03, 10.11, 3.16], [7.18, 10.79, 0.73], [6.79, 8.8, 6.81], [3.76, 7.69, 3.28], [0.39, 4.23, 5.61], [3.11, 5.66, 7.35], [3.67, 1.6, 4.27], [11.08, 7.77, 2.17], [3.19, 6.22, 1.09], [9.29, 1.86, 5.79], [3.88, 11.05, 0.73], [0.49, 6.17, 7.31], [4.0, 3.14, 0.93], [5.01, 0.19, 6.4], [7.68, 2.82, 0.5], [1.22, 6.89, 4.85], [7.34, 4.61, 9.97], [7.23, 10.7, 4.15], [0.01, 10.86, 4.46], [9.9, 7.97, 4.96], [8.87, 6.43, 6.77], [2.41, 8.71, 0.62], [10.67, 9.85, 0.13], [0.09, 0.15, 8.62], [10.02, 8.59, 8.25], [1.06, 6.08, 10.64], [2.74, 1.33, 9.19], [9.13, 1.88, 2.7], [6.28, 4.24, 2.57], [9.68, 5.04, 9.56], [7.36, 7.27, 9.25], [0.85, 3.59, 8.76], [4.8, 10.0, 3.79], [1.37, 9.31, 6.21], [5.78, 5.83, 7.44], [5.63, 9.89, 9.35], [4.0, 4.96, 3.76], [1.11, 1.44, 0.24], [9.64, 4.86, 3.95], [5.78, 3.11, 7.41], [8.73, 5.26, 1.13], [8.02, 8.12, 1.29], [4.45, 4.31, 9.5], [9.65, 2.24, 9.6], [5.57, 1.33, 10.43], [4.01, 7.21, 9.72], [5.79, 1.45, 2.62], [4.12, 8.26, 6.89]], "Sn": [[0.73, 1.78, 9.45], [10.44, 6.06, 5.44], [1.56, 4.38, 7.15], [8.82, 8.45, 6.63], [1.82, 0.7, 4.21], [3.59, 9.45, 2.17], [5.53, 0.68, 4.45], [7.69, 6.58, 11.07]], "W": [[9.04, 3.62, 10.52], [4.65, 4.43, 7.77], [2.6, 7.17, 10.81], [9.88, 8.76, 1.28], [5.56, 10.77, 10.97], [7.76, 2.34, 6.62]], "Zn": [[0.6, 8.81, 4.43], [10.97, 1.86, 1.62], [6.48, 10.6, 7.52], [7.49, 1.32, 1.72], [7.74, 5.55, 8.12], [0.25, 9.56, 9.43], [0.19, 3.68, 3.8], [3.11, 1.69, 0.06]]}}, "density": {"method": "The volume that VASP's r²SCAN+rVV10 gave after the learned potential's quench.", "known_error": "It was 4% from the measured density (root mean square) in 45 oxide glasses and dense films.", "g_per_cm3": 6.3}, "thermal_conductivity": {"method": "Calculated by the harmonic theory of Allen and Feldman, in r²SCAN+rVV10 without spin, by our plane-wave PAW DFT code. That relaxed the cell's atoms again at its volume, to 0.003 eV/Å, and found its force constants by perturbation theory, at 500 eV and Γ. They were interpolated to 4×4×4 wavevectors, with the long-ranged forces of the Born charges. A mode's diffusivity sums its couplings to the others by the heat flux, and we gave that sum's delta function a Gaussian's standard deviation of 1 meV, which is four spacings of the lower half of the modes. The modes have Bose–Einstein statistics, and the structure is frozen at every temperature. Anharmonicity, the long free paths of sound waves, any electrons' heat and a film's interfaces are left out.", "known_error": "It usually reads low, and it failed its check on films. For about 55 bulk oxide glasses at room temperature, it gave a median 0.8 of the measured value, and 0.65 to 1.1 for eight in ten. About a quarter of those were measured as diffusivities, which we multiplied by our own heat capacities. For 19 oxide and nitride films the median was 0.8 too, but that range was 0.5 to 1.6, and it predicted the changes between one laboratory's films no better than assuming none. In–Zn and In–Ga–Zn oxides read 0.45 to 0.75, and no oxide of Hf or Zr could be checked. Other temperatures are nearly unchecked, and the cold values can be much lower still, as Si₃N₄'s was at 100 K.", "at_300_k_w_per_m_k": 0.61, "along_x_y_and_z_at_300_k_w_per_m_k": [0.63, 0.612, 0.586], "by_temperature_w_per_m_k": {"100 K": 0.363, "150 K": 0.463, "200 K": 0.53, "250 K": 0.577, "300 K": 0.61, "400 K": 0.65, "500 K": 0.673, "600 K": 0.687}}, "dielectric_response": {"method": "Perturbation theory in r²SCAN+rVV10 by our DFT code, on a shifted 2×2×2 mesh, with the ions' part from the harmonic modes at Γ. One soft mode can dominate that part in a cell.", "known_error": "These weren't themselves checked against measurements. In 356 oxide cells both constants were a median 2% above those of a method in VASP, whose static constant erred by about 25% against measured oxides. That one was 1.6 to 1.8 times too high for five of nine films with much La or Zr, and only 0.4 to 0.6 of the four highest measured constants, those of Nb₂O₅, SrTa₂O₆, LaLuO₃ and a bismuth borate.", "electronic_dielectric_constant": 3.99, "static_dielectric_constant": 13.2, "mean_born_charges_e": {"In": 3.32, "O": -1.99, "Sn": 3.93, "W": 4.95, "Zn": 2.25}}, "notes_on_the_results": {"remarks": ["1 of the 6 melts showed Bragg peaks at first, and ended amorphous only when cooled again, faster."]}, "run_times": ["r²SCAN+rVV10 relaxation, perturbation theory with a field and Allen–Feldman sums in our DFT code (99 atoms): 647 s on 16 vCPUs (AMD EPYC)."]}